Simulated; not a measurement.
{"formula": "Cs3PuS3", "space_group": "P-1", "property": "electric field gradients and quadrupole couplings", "method": {"name": "r²SCAN+rVV10", "program": "dft", "known_error": "In our tests on 74 crystals, none a known magnet or with a U, 83 quadrupole couplings lay typically 10% from the measured ones, but small ones can be far off, and in four salts with nearly degenerate d orbitals Fe's Mössbauer splittings were mostly 1.6 to 3 times too large."}, "notes": ["The gradients are for atoms at rest. Vzz is the tensor's principal value of largest size. A coupling is the size of eQVzz/h, for the isotope's tabulated quadrupole moment Q (Stone, IAEA, INDC(NDS)-0833, 2021). A site's number counts its element's sites in the structure's order.", "Spin–orbit coupling is left out, which can move the gradients at and beside Pu. In our tests it moved some heavy elements' by next to nothing, and Bi's in Bi₂Se₃ by over half.", "The gradients are those of the magnetic state, whose order, uneven filling of the orbitals or slight distortion can give a site a gradient or an asymmetry that the structure's symmetry forbids. Where it makes a site's atoms differ, the largest is given. An NQR line leaves out the hyperfine field of that order, which would split it.", "The remaining notes are on the crystal's structure and ground state.", "A partly filled 5f shell has several states in r²SCAN, and a calculation can end in one that is up to 0.1 eV per atom above the lowest, with another gap and another ranking of the magnetic orders. An order of the 5f electrons can distort a crystal far more here than it really does: in our tests it strained a cubic one by 3.5%.", "r²SCAN puts the filled 5f levels of plutonium too high and the empty ones too low, so the real gap may be much wider than r²SCAN's.", "With spin–orbit coupling a gap in r²SCAN+rVV10 is usually too narrow, so it needn't be nearer the real one than the gap without.", "r²SCAN+rVV10 can choose the wrong magnetic order, or give one to a crystal that really has none."], "caution": "Some of these results are doubtful; see the notes after them.", "structure": {"cell": {"a": 8.484, "b": 8.5, "c": 8.668, "alpha": 95.54, "beta": 112.82, "gamma": 96.18}, "sites": [["Cs", "2i", 0.1343, 0.3636, 0.1188], ["Cs", "2i", 0.2388, 0.9956, 0.7409], ["Cs", "2i", 0.3187, 0.5033, 0.6737], ["Pu", "2i", 0.3228, 0.8615, 0.3124], ["S", "2i", 0.0485, 0.7212, 0.338], ["S", "2i", 0.3411, 0.7269, 0.0381], ["S", "2i", 0.4031, 0.1833, 0.4169]], "relaxed_in": "r²SCAN+rVV10", "starting_structure": "a calculated one from the Alexandria database"}, "values": {"sites": {"Cs1": {"Vzz_1e21_V_per_m2": -5.59, "asymmetry": 0.22, "isotope": "133Cs", "quadrupole_coupling_size_MHz": 0.464, "highest_NQR_line_MHz": 0.099}, "Cs2": {"Vzz_1e21_V_per_m2": -6.54, "asymmetry": 0.91, "isotope": "133Cs", "quadrupole_coupling_size_MHz": 0.542, "highest_NQR_line_MHz": 0.106}, "Cs3": {"Vzz_1e21_V_per_m2": 2.67, "asymmetry": 0.72, "isotope": "133Cs", "quadrupole_coupling_size_MHz": 0.222, "highest_NQR_line_MHz": 0.045}, "Pu": {"Vzz_1e21_V_per_m2": null}, "S1": {"Vzz_1e21_V_per_m2": -3.53, "asymmetry": 0.08, "Vzz_axis": "towards a neighbouring Pu", "isotope": "33S", "quadrupole_coupling_size_MHz": 5.92, "highest_NQR_line_MHz": 2.96}, "S2": {"Vzz_1e21_V_per_m2": -3.87, "asymmetry": 0.2, "Vzz_axis": "towards a neighbouring Pu", "isotope": "33S", "quadrupole_coupling_size_MHz": 6.5, "highest_NQR_line_MHz": 3.27}, "S3": {"Vzz_1e21_V_per_m2": 2.42, "asymmetry": 0.6, "Vzz_axis": "at 87° to its shortest bond (to Pu)", "isotope": "33S", "quadrupole_coupling_size_MHz": 4.05, "highest_NQR_line_MHz": 2.15}}}, "ground_state": {"method": "r²SCAN+rVV10", "program": "dft", "energy_above_hull_meV_per_atom": 99, "magnetic_order": "antiferromagnetic", "kind_of_order_is_decided_in_this_method": false}, "notes_on_the_results": {"notes": ["In 10²¹ V/m², Vzz comes out as −22.1 (asymmetry 0.56) at Pu. That isn't given as a value, since the f shell may be partly filled, and this calculation can't be relied on for which of its orbitals are filled.", "By Löwdin's projections, S1's p orbital along the axis of Vzz holds 1.58 electrons, and the two across it 1.56 each on average; S2's p orbital along the axis of Vzz holds 1.59 electrons, and the two across it 1.56 each on average; S3's p orbital along the axis of Vzz holds 1.55 electrons, and the two across it 1.56 each on average. These counts move charge from anions to cations, so they compare only between sites with like neighbours, and to about 0.03 electron. In our tests an imbalance of under 0.2 electron followed the gradient poorly.", "Where the asymmetry is near 1, Vzz's sign and axis say little.", "The remaining notes are on the crystal's structure and ground state.", "The crystal's relaxation began in space group C2/m with 14 atoms in the primitive cell, and didn't keep that symmetry.", "The ground state's moments on plutonium are the spins alone, without the orbital moments that spin–orbit coupling brings. The real moments on plutonium, and their order, may be quite different, or they may vanish.", "The magnetic order is undecided, since the lowest states are too close to rank with confidence."]}, "run_times": {"this_property": ["r²SCAN+rVV10 single point with electric field gradients (28 atoms, 40 k-points, spin-polarised): 5.3 min on 16 vCPUs (Intel Xeon).", "r²SCAN+rVV10 single point (28 atoms, 40 k-points, spin-polarised): 4.8 min on 16 vCPUs (Intel Xeon).", "Together these used 2.7 vCPU-hours."]}}